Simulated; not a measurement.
{"formula": "CaRu4P12", "space_group": "Im-3", "property": "plasma frequency and Fermi velocity", "method": {"name": "r²SCAN", "program": "The DFT code and BoltzTraP2 26.3.1", "known_error": "In our tests on 28 metals, its plasma frequencies missed the measured ones by 13% in the median and were mostly too high, most of all in the magnets Fe and FeSn, at 1.7 and 2.6 times the measured."}, "notes": ["BoltzTraP2 interpolated the bands from 57 irreducible k-points. The sums over the Fermi surface are at 300 K, without spin–orbit coupling. The plasma frequency is Drude's, unscreened. All electrons are taken to have one mean free path λ, which isn't calculated. Correlations that make electrons heavier are left out."], "values": {"plasma_frequency_eV": 1.87, "rms_fermi_velocity_1e5_m_per_s": 3.27, "resistivity_times_mean_free_path_1e-16_ohm_m2": 52.1}, "structure": {"cell": {"a": 8.059}, "sites": [["Ca", "2a", 0, 0, 0], ["Ru", "8c", 0.25, 0.25, 0.25], ["P", "24g", 0, 0.1426, 0.3589]], "relaxed_in": "r²SCAN", "starting_structure": "a calculated one from the Alexandria database"}, "ground_state": {"method": "r²SCAN", "program": "dft", "energy_above_hull_meV_per_atom": 29, "magnetic_order": "none"}, "notes_on_the_results": {"notes": ["On their own k-mesh, these sums have 0.19 states per eV and atom at the Fermi level."]}, "run_times": {"this_property": ["r²SCAN single point with band energies (17 atoms, 6×6×6 k-mesh, bands at 23 k-points): 23 s on 4 vCPUs (AMD EPYC).", "r²SCAN single point with band energies, 2 runs (17 atoms, 6×6×6 k-mesh): 8 s (bands at 57 k-points) and 24 s (bands at 320 k-points) on 16 vCPUs (AMD EPYC).", "BoltzTraP2, band interpolation and Boltzmann transport, 2 runs (17 atoms, 6 bands): 4 s (23 irreducible k-points) and 4 s (57 irreducible k-points) on 4 vCPUs (AMD EPYC).", "Together these used 11 vCPU-minutes."]}}